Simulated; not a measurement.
{"formula": "Zr3Au2Al", "space_group": "Fd-3m", "property": "surface energy and work function", "of": {"face": "(1 0 0)", "terminations": ["4 Zr, with Zr at 0.64 Å beneath it as cut", "Zr, with 2 Au at 0.44 Å beneath it as cut"]}, "method": {"name": "r²SCAN on a slab", "program": "dft", "known_error": "In our r²SCAN tests, work functions were 0.2 eV too low on average and up to 0.7 (37 faces of 16 crystals), and five elements' mean surface energies within 21% of measurement; compounds' are untested."}, "notes": ["The surface stress is rough: in our test on one face of a metal, it went from 0.8 to 1.9 N/m with the mesh and the thickness.", "The cut breaks 15.7 Zr–Au (2.87 to 3.06 Å), 15.7 Zr–Zr (3.22 to 3.46 Å), 10.5 Zr–Al (3.09 Å), 5.2 Au–Al (2.71 Å) and 5.2 Au–Au (3.06 Å) bonds per nm², for the two new faces together.", "The slab's two sides differ, so its energy and stress are their means, and any pair of numbers is in the order of the terminations.", "The slab is bare and stoichiometric. A learned potential (PET-OMat) chose its cut and starting positions, from which r²SCAN relaxed it, with its middle held. A reconstruction may have been missed, and no other thickness was tried.", "The values leave out spin–orbit coupling."], "values": {"mean_surface_energy_J_per_m2": 1.86, "work_function_eV": [3.42, 4.05], "mean_tensile_surface_stress_averaged_over_directions_N_per_m": 1.3, "outer_atoms_move_out_from_slab_middle_A": [{"Zr": -0.25}, {"Zr": -0.4}]}, "structure": {"origin_choice": 2, "cell": {"a": 12.363}, "sites": [["Zr", "48f", 0.4271, 0.125, 0.125], ["Au", "32e", 0.2126, 0.2126, 0.2126], ["Al", "16c", 0, 0, 0]], "relaxed_in": "r²SCAN", "starting_structure": "a calculated one from the Materials Project", "slab": {"atoms": 48, "thickness_A": 12.4, "surface_cell": {"a": 8.74, "b": 8.74, "gamma": 90.0}}}, "ground_state": {"method": "r²SCAN", "program": "dft", "energy_above_hull_meV_per_atom": 70, "magnetic_order": "none"}, "notes_on_the_results": {"notes": ["Another cut of this face gives 1.85 J/m², as the mean of its two sides."]}, "run_times": {"this_property": ["The learned potential PET-OMat, first guess at the structure, which DFT may not use (24 atoms): 8 s on 4 vCPUs (Intel Xeon).", "The learned potential PET-OMat, screening and relaxations of candidate slabs, 4 runs: from 70 s (at most 112 atoms, 1 face) to 2.2 min (at most 112 atoms, 6 faces) on 16 vCPUs, summing to 6.5 min.", "r²SCAN relaxation in a fixed cell, 6 runs (cell with vacuum): from 72 s (48 atoms, 25 k-points, 7 steps) to 8.3 min (96 atoms, 15 k-points, 9 steps) on 16 vCPUs (AMD EPYC), summing to 21 min.", "r²SCAN single point, 11 runs: from 43 s (24 atoms, 490 k-points) to 4.5 min (96 atoms, 28 k-points, cell with vacuum) on 16 vCPUs (AMD EPYC), summing to 24 min.", "Together these used 14 vCPU-hours.", "These runs were for 6 cuts of its faces together."]}}